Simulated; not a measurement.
{"formula": "ZrTiZn2", "space_group": "P4/mmm", "property": "electric field gradients and quadrupole couplings", "method": {"name": "r²SCAN", "program": "dft", "known_error": "In our tests on 74 crystals, 83 quadrupole couplings of various elements lay typically 10% from the measured ones, and within 25% four times in five, though small ones can be far off."}, "notes": ["The gradients are for atoms at rest. Vzz is the tensor's principal value of largest size. A coupling is the size of eQVzz/h, for the isotope's tabulated quadrupole moment Q (Stone, IAEA, INDC(NDS)-0833, 2021)."], "caution": "Some of these results are doubtful; see the notes after them.", "structure": {"cell": {"a": 3.214, "c": 6.481}, "sites": [["Zr", "1a", 0, 0, 0], ["Ti", "1b", 0, 0, 0.5], ["Zn", "2h", 0.5, 0.5, 0.2748]], "relaxed_in": "r²SCAN", "starting_structure": "a calculated one from the Alexandria database"}, "values": {"sites": {"Zr": {"Vzz_1e21_V_per_m2": -1.42, "asymmetry": 0.0, "isotope": "91Zr", "quadrupole_coupling_size_MHz": 6.02, "highest_NQR_line_MHz": 1.81}, "Ti": {"Vzz_1e21_V_per_m2": 0.48, "asymmetry": 0.0, "isotope": "49Ti", "quadrupole_coupling_size_MHz": 2.84, "highest_NQR_line_MHz": 0.608}, "Zn": {"Vzz_1e21_V_per_m2": -0.34, "asymmetry": 0.0, "Vzz_axis": "along c (towards a neighbouring Zn)", "isotope": "67Zn", "quadrupole_coupling_size_MHz": 0.999, "highest_NQR_line_MHz": 0.3}}}, "ground_state": {"method": "r²SCAN", "program": "dft", "energy_above_hull_meV_per_atom": 19, "magnetic_order": "none"}, "notes_on_the_results": {"notes": ["At Zr and Ti, a coarser mesh of k-points may change the gradient by up to a quarter, or by 0.04 × 10²¹ V/m² where it is small.", "The remaining notes are on the crystal's structure and ground state.", "Learned potentials relaxed some other structures of this formula and put them higher, and DFT didn't calculate them, so one may still be lower."]}, "run_times": {"this_property": ["r²SCAN single point with electric field gradients (4 atoms, 15,000 k-points): 16 s on 16 vCPUs (AMD EPYC).", "r²SCAN single point with electric field gradients (4 atoms, 5,776 k-points): 27 s on 4 vCPUs (AMD EPYC).", "Together these used 6.1 vCPU-minutes."]}}